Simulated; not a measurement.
{"formula": "Mn2SiO4", "space_group": "Pnma", "property": "the elastic constants, and the bulk, shear and Young's moduli", "method": {"name": "small strains, starting from the crystal as relaxed in r²SCAN+U (U = 1.7 eV on Mn)", "program": "our DFT code", "run_in": "r²SCAN+U", "as_run": ["Our DFT code strained the relaxed crystal, in r²SCAN+U."], "in_general": "The cell is strained slightly along each independent direction, its atoms are relaxed, and the elastic constants are read from the stresses, in the ground state's own method and magnetic order. The moduli are Hill's means for a dense polycrystal at 0 K. They say how a perfect crystal gives at first, and nothing of when it yields or breaks. Our DFT code, VASP or ABINIT gives the forces and stresses, and our own scripts fit the constants to them. Outside our DFT code they also relax the atoms, and they correct VASP's stress for its cutoff."}, "notes": ["Our DFT code strained the relaxed crystal, in r²SCAN+U."], "structure": {"cell": {"a": 10.587, "b": 6.272, "c": 4.903}, "sites": [["Mn", "4a", 0, 0, 0], ["Mn", "4c", 0.219, 0.25, 0.4862], ["Si", "4c", 0.4034, 0.25, 0.927], ["O", "4c", 0.0467, 0.25, 0.7104], ["O", "4c", 0.4063, 0.25, 0.2576], ["O", "8d", 0.164, 0.5415, 0.2867]], "relaxed_in": "r²SCAN+U (U = 1.7 eV on Mn)", "starting_structure": "a measured one from the Crystallography Open Database"}, "values": {"bulk_modulus_in_GPa": 129, "shear_modulus_in_GPa": 53, "Young's_modulus_in_GPa": 140}, "notes_on_the_results": {"notes": ["Elastic constants in GPa (atoms relaxed under strains of about 1%, x along a and y in the plane of a and b): C₁₁ = 164, C₁₂ = 92.4, C₁₃ = 86.6, C₂₂ = 212, C₂₃ = 96.3, C₃₃ = 254, C₄₄ = 53.1, C₅₅ = 55.3, C₆₆ = 43.0.", "A polycrystal, by Hill's mean: bulk modulus 129 GPa, shear modulus 53.0 GPa, Young's modulus 140 GPa, Poisson's ratio 0.32."]}, "run_times": {"this_calculation": ["Our DFT code, r²SCAN+U relaxation in a fixed cell for the elastic constants, 7 runs (28 atoms, 60 k-points, spin-polarised): from 41 s (3 steps) to 2.2 min (5 steps) on 16 vCPUs (AMD EPYC), summing to 12 min."]}}